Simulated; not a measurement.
{"formula": "BaAu3Ge", "space_group": "P4/nmm", "property": "optical response and colour of a metal", "method": {"name": "r²SCAN", "program": "dft", "known_error": "In our tests on 21 metals, its reflectance near 633 nm missed the measured one by 4 percentage points in the median, but by 19 to 28 in copper, TiN and AuAl₂, and in an earlier test by 38 in VN."}, "notes": ["The spectrum is that of independent particles, without local fields or spin–orbit coupling. The free electrons' damping isn't calculated, but taken as 0.1 eV. The transitions between bands are smeared by 0.1 eV, and their lifetimes, which would smooth peaks and dips, are left out.", "A reflectance is a flat surface's at normal incidence, and the colour is that of its mirror reflection in daylight. They and ε are means over polarisations. The film is free-standing and has that mean ε, and the sunlight is AM1.5G. The sphere is far smaller than the wavelength, and a value for a range is a mean over photon energy.", "r²SCAN puts the filled d bands of Au too high, so any transitions from them begin too low, in a true metal by some tenths of an eV.", "The lowest plasmon is taken as the first energy at which ε₁ rises through zero with an ε₂ under 2, or under 5 if that zero is sharp. The strongest peak of energy loss can lie far higher. Over 8 eV ε₁ often grazes zero, so the plasmon can be many eV wide, and another zero could have counted. Its energy hasn't been tested against measurement."], "structure": {"origin_choice": 2, "cell": {"a": 6.538, "c": 5.498}, "sites": [["Ba", "2a", 0.75, 0.25, 0], ["Au", "2c", 0.25, 0.25, 0.1764], ["Au", "4e", 0, 0, 0.5], ["Ge", "2c", 0.25, 0.25, 0.7145]], "relaxed_in": "r²SCAN", "starting_structure": "a calculated one from the Materials Cloud three-dimensional crystals database, as copied in the data set Massive Atomic Diversity"}, "values": {"unscreened_plasma_energy_of_free_electrons_eV": 4.75, "least_unscreened_plasma_energy_over_polarisations_eV": 4.21, "polarisation_of_plasmon_and_onset": "along c", "lowest_plasmon_eV": 10.56, "interband_onset_eV": null, "reflectance_percent": {"450 nm": 48, "550 nm": 51, "633 nm": 53, "650 nm": 54}, "permittivity_at_633_nm": {"ε1": -2.1, "ε2": 16}, "interband_ε2": {"0.5 eV": 21, "0.75 eV": 17, "1 eV": 20, "1.25 eV": 18, "1.5 eV": 18, "2 eV": 15, "3 eV": 10, "5 eV": 5.2}, "plasmonic_quality_−ε1/ε2_at_633_nm": 0.13, "colour_CIELAB": {"L*": 77, "a*": 1, "b*": 3, "C*": 3}, "sunlight_absorbed_by_an_opaque_piece_percent": 44, "daylight_through_a_10_nm_film_percent": 31, "width_of_hyperbolic_range_eV": 0.0, "absorption_of_a_small_sphere_in_water_um2_per_um3": {"400 to 700 nm": 20, "700 to 1350 nm": 6.8}, "mean_interband_ε2_from_800_to_2500_nm": 18}, "ground_state": {"method": "r²SCAN", "program": "dft", "energy_above_hull_meV_per_atom": 0, "magnetic_order": "none"}, "notes_on_the_results": {"notes": ["The DFT code found the electrons' ground state again for the spectrum, with its own PAW datasets, at the structure that an earlier build had relaxed. The spectrum's ε₁ includes, at each photon energy, the part from the empty bands above those that are summed, and from the atoms' cores where their datasets allow that.", "The free electrons' plasma energy is 4.75 eV (4.2 across c and 5.7 along c). The plasmon is given for light polarised along c, where the crystal conducts best. That polarisation's ε₁ first rises through zero at 4.36 eV, but with an ε₂ of 4.7 that is too damped to count as a plasmon. With such a loss a zero counts only if its width is under a fifth of its energy, and this one's width is more than that energy. The lowest zero that is sharp, or has little loss, is the plasmon at 10.56 eV.", "For light polarised along c, the ε₂ of the transitions between bands is already over 1 at 0.3 eV, the lowest energy that is looked at, so no onset is given. A clear window, in which it stays under 1 just above the plasmon, is looked for only where the plasmon lies under 5 eV.", "At 633 nm, depending on the polarisation, it reflects 51% across c and 58% along c, a contrast of 7 points.", "The absorption of a small sphere of it in water has no strong, clear peak between 0.5 and 5 eV, but rises to 77 μm² per μm³ by 5 eV. The sphere's plasmon needs ε₁ near −3.5 and a small ε₂.", "From 4.37 eV to 5.41 eV, ε₁ is negative for one polarisation and positive for another, and that is the widest of several such stretches. But to count as hyperbolic it has to be larger in size than ε₂ in both, and no such range is 0.05 eV wide. Within that stretch it comes nearest at 4.92 eV, where ε is −0.98 + 5.1i across c and 1.0 + 5.4i along c.", "ε₁ only grazes zero at the plasmon of 10.56 eV, so a small change in ε₁ would remove that crossing. At energies just above the plasmon it stays under 0.01, and it turns negative again at 10.64 eV. Its widest positive stretch after that is from 11.39 eV to the spectrum's end, at 19.93 eV."]}, "run_times": {"this_property": ["r²SCAN single point with independent-particle optics (10 atoms, 250 k-points, 78 empty bands, k·p interpolation between the k-points): 26 s on 16 vCPUs (Intel Xeon)."]}}